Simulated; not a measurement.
{"formula": "Sr2PtGe", "space_group": "P2_1/m", "property": "surface energy and work function", "of": {"face": "(0 0 1)", "termination": "Sr, with Ge at 1.38 Å beneath it as cut"}, "method": {"name": "r²SCAN on a slab", "program": "dft", "known_error": "In our r²SCAN tests, work functions were 0.2 eV too low on average and up to 0.7 (37 faces of 16 crystals), and five elements' mean surface energies within 21% of measurement; compounds' are untested."}, "notes": ["The surface stress is rough: in our test on one face of a metal, it went from 0.8 to 1.9 N/m with the mesh and the thickness.", "The cut breaks 15.1 Sr–Ge (3.47 Å), 7.6 Sr–Pt (3.05 Å) and 7.6 Sr–Sr (3.73 Å) bonds per nm², for the two new faces together.", "The slab is bare and stoichiometric. A learned potential (PET-OMat) chose its cut and starting positions, from which r²SCAN relaxed it. A reconstruction may have been missed, and no other thickness was tried.", "The values leave out spin–orbit coupling."], "caution": "Some of these results are doubtful; see the notes after them.", "values": {"surface_energy_J_per_m2": 0.76, "work_function_eV": 1.94, "tensile_surface_stress_averaged_over_directions_N_per_m": 1.7, "outer_atoms_move_out_from_slab_middle_A": {"Sr": -0.1}}, "structure": {"cell": {"a": 5.727, "b": 4.621, "c": 8.797, "beta": 101.54}, "sites": [["Sr", "2e", 0.2117, 0.25, 0.4303], ["Sr", "2e", 0.7238, 0.25, 0.9238], ["Pt", "2e", 0.1795, 0.25, 0.7726], ["Ge", "2e", 0.6768, 0.25, 0.2704]], "relaxed_in": "r²SCAN", "starting_structure": "a calculated one from the Alexandria database", "slab": {"atoms": 16, "thickness_A": 17.2, "surface_cell": {"a": 4.62, "b": 5.73, "gamma": 90.0}}}, "ground_state": {"method": "r²SCAN", "program": "dft", "energy_above_hull_meV_per_atom": 21, "magnetic_order": "none"}, "notes_on_the_results": {"notes": ["Those differ slightly, which adds to the error of any difference between the runs, and can by itself fail a check.", "Another cut of this face gives 0.72 J/m²."]}, "run_times": {"this_property": ["The learned potential PET-OMat, first guess at the structure, which DFT may not use (8 atoms): 8 s on 4 vCPUs (Intel Xeon).", "The learned potential PET-OMat, screening and relaxations of candidate slabs, 3 runs (at most 112 atoms): from 28 s (1 face) to 96 s (14 faces) on 16 vCPUs (Intel Xeon), summing to 2.6 min.", "r²SCAN relaxation in a fixed cell, 5 runs (cell with vacuum): from 33 s (16 atoms, 56 k-points, 5 steps) to 3.4 min (40 atoms, 16 k-points, 13 steps) on 16 vCPUs (Intel Xeon), summing to 8.8 min.", "r²SCAN single point (24 atoms, 72 k-points, cell with vacuum): 2.0 min on 16 vCPUs (Intel Xeon).", "r²SCAN single point, 7 runs: from 16 s (8 atoms, 1,008 k-points) to 2.1 min (40 atoms, 36 k-points, cell with vacuum) on 16 vCPUs, summing to 6.2 min.", "Together these used 5.2 vCPU-hours.", "These runs were for 5 cuts of its faces together."]}}